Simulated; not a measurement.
{"formula": "SrGeI4", "space_group": "C2/m", "property": "refractive index and optical absorption", "method": {"name": "r²SCAN+rVV10 by independent particles, moved to HSE06's gap, without excitons, local fields, phonons or spin–orbit coupling", "program": "dft", "known_error": "In our tests on 54 crystals with direct gaps over 1.2 eV, it missed the refractive index measured below the gap by 3% on average, while Abbe numbers were about a quarter too high, and absorption near the edge was often only half the measured."}, "notes": ["Local fields would lower the index and the absorption most for light polarised perpendicular to its layers. In our tests on four layered semiconductors, that index less the one within the layers was 0.2 to 0.6 too high, so a large birefringence may be half the real one, and a small one many times too small or of the wrong sign. If p, d or f levels of I form a band edge, spin–orbit coupling mixes them, which can shrink the spread between polarisations.", "The onsets share the error of HSE06's gap. In our tests on 31 oxides and halides of Zn, Cd, Ga, In, Ge, Sn or Sb, HSE06's gap was nearly always narrower than the measured one, by 0.55 eV on average.", "Coordinates of k are in the reciprocal axes of the conventional cell.", "The remaining notes are on the crystal's structure and ground state.", "The gap of a halide in r²SCAN+rVV10 is typically 25 to 35% too narrow, by our tests.", "With spin–orbit coupling a gap in r²SCAN+rVV10 is usually too narrow, so it needn't be nearer the real one than the gap without."], "caution": "Some of these results are doubtful; see the notes after them.", "structure": {"cell": {"a": 16.024, "b": 4.453, "c": 7.866, "beta": 120.06}, "sites": [["Sr", "2a", 0, 0, 0], ["Ge", "2d", 0, 0.5, 0.5], ["I", "4i", 0.1254, 0, 0.4802], ["I", "4i", 0.3707, 0, 0.0598]], "relaxed_in": "r²SCAN+rVV10", "starting_structure": "a calculated one from the Alexandria database"}, "values": {"refractive_index_at_long_wavelengths": 2.28, "electronic_permittivity": 5.21, "refractive_index_at_589_nm": 2.44, "refractive_index_at_589_nm_by_polarisation": {"nearly perpendicular to the bc plane": 2.39, "at 7° from c": 2.43, "along b": 2.51}, "birefringence_at_long_wavelengths": 0.085, "birefringence_at_589_nm": 0.119, "abbe_number": 10, "onset_of_direct_absorption_at_1_per_μm_eV": 3.25, "onset_above_band_gap_eV": 0.29, "onset_of_direct_absorption_at_10_per_μm_eV": 3.64, "direct_absorption_at_589_nm_per_μm": 0, "efficiency_of_an_ideal_solar_cell_0.5_μm_thick_by_direct_absorption_percent": 2.3}, "ground_state": {"method": "r²SCAN+rVV10", "program": "dft", "energy_above_hull_meV_per_atom": 29, "magnetic_order": "none"}, "notes_on_the_results": {"notes": ["Every transition is moved up by 0.48 eV, which makes the least direct gap 3.22 eV, as in HSE06. The band gap in HSE06 is 2.97 eV, and without phonons nothing is absorbed between the two.", "The transition across r²SCAN+rVV10's least direct gap, at the zone-boundary point k = (1, 0, −0.5), is allowed: its Kane energy 2|p|²/m is 1.23 eV, as a mean over polarisations.", "Some polarisation reaches 1 per μm at 3.22 eV, and at 3.58 eV all of them do, a spread of 0.36 eV. The first polarisation lies at 24° from a and the last nearly perpendicular to the ab plane, 76° apart.", "Up to 10 eV, the mean ε₂, smoothed by 0.1 eV, has peaks of 11 at 4.5 eV, 9.1 at 5.0 eV, 4.0 at 6.5 eV and 6.0 at 8.2 eV.", "Sunlight (AM1.5G) offers 2.0 mA/cm² above the band gap of 2.97 eV, of which a film 500 nm thick on a mirror, with no reflection at its front, absorbs 0.9 by direct transitions. With only the radiative loss of a perfect absorber with that gap, a film's efficiency would be 2.3%.", "Spin–orbit coupling, which is left out, narrows the least direct gap by 0.16 eV, and may move the onsets by as much."]}, "run_times": {"this_property": ["HSE06 single point with band energies (6 atoms, 45 k-points, bands at 8 k-points): 21 s on 16 vCPUs (Intel Xeon).", "r²SCAN+rVV10 single point with independent-particle optics (6 atoms, 64 k-points, 32-point k-mesh for the optics, 92 bands, k·p interpolation between the k-points): 90 s on 4 vCPUs (Intel Xeon).", "r²SCAN+rVV10 single point with independent-particle optics (6 atoms, 64 k-points, 1 k-point for the optics, 22 empty bands): 53 s on 4 vCPUs (Intel Xeon).", "Together these used 15 vCPU-minutes."]}}